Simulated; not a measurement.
{"step": "IrO2* → IrO* + O*", "face": "Ir(100)", "about": "Part of a network of reactions for the thermal atomic layer deposition of Ir on itself. The slab was cut from the crystal at rev-vdW-DF2's lattice (a = 3.859 Å), and is 7.7 Å thick, with its lowest 60% of atoms held. In rev-vdW-DF2 its surface energy is 22% above that of the lowest face that was tried, (111). In rev-vdW-DF2's tests of this slab with Cl, CO and an adatom, a finer k-mesh than the energies' moved an energy of adsorption by up to 0.009 eV (0.5%), a wider cell (where the site was the same) by 0.02 eV (0.9%), and more held layers by 0.06 eV (3.3%), where the percentages are of those energies' mean size. This face is as it was cut. A real clean Ir(100) takes on a denser, nearly hexagonal top layer, which many adsorbates undo, and which wasn't calculated.", "method": "Plane-wave PAW DFT in our DFT code. rev-vdW-DF2 made the structures and vibrations, from starts that learned potentials proposed, and r²SCAN+rVV10, optB88-vdW and RPBE are single points on those structures. optB88-vdW is close kin to rev-vdW-DF2, so their agreement shows little, and RPBE has no dispersion, so it binds large fragments too weakly. A star marks what is adsorbed. Each fragment is alone in its cell on a clean face, where a film that grows is crowded and rough. Energies are electronic, with no zero-point energy unless they say so. The slab is Ir80, with its lowest 48 atoms held, in a cell of 1.19 nm² by 25 Å, with a dipole correction. Its k-mesh is 2×2 shifted for structures and 3×3 shifted for energies, which are extrapolated from a Gaussian smearing of 0.2 eV. Each energy had a search for lower electronic states. rev-vdW-DF2's also tested for a magnet, and the other methods have spin only where it found one. Wavenumbers are with the slab held still, so by the reduced mass the stretch of a bond to one of its atoms is too low, by up to about half where that atom is much the lighter. Reactants and products are each at their lowest found, and apart, from runs that aren't among those timed here. Atoms count as bonded within 1.22 times the sum of their covalent radii plus 0.1 Å, and hollows of different stacking aren't told apart.", "search": "The learned potential PET-MAD began 18 scans and 40 guesses with the bonds half made, and refined the lowest, which it also tried at 24 other places. Another learned potential climbed from 32 copies of the lowest tops. DFT tried 2 of the lowest paths, and a lower one may exist. Moves between sites and conformers are taken to be faster than the step. One calculator jumped between all these structures, which is the likely cause of any warning on its trajectory's energy.", "known_errors": ["Against 15 barriers of small molecules on Ru, Rh, Ir and NiAl, derived from measurements (three are those of functionals that match molecular beams, one of them RPBE), the mean absolute error was 0.41 eV (46% of the mean size) in rev-vdW-DF2, 0.50 (55%) in r²SCAN+rVV10, 0.35 (39%) in optB88-vdW and 0.16 (18%) in RPBE. On average rev-vdW-DF2 put the 7 from the gas 0.56 eV (77%) too low, the 5 splittings on the surface 0.29 eV (31%) too low and the 3 recombinations 0.28 eV (22%) too high. In rev-vdW-DF2, 29 differences between them of over 0.2 eV (0.87 on average) were 58% off, and 86% had the right sign. So rev-vdW-DF2 missed our pass mark (0.2 eV and 25%, with differences under 50% off and 85% right in sign). RPBE met it. Trends between faces are barely tested. No measured case had a halogen, a precursor or a large ligand, or was on Mo or a silicide.", "In all 26 whole reactions that were checked against tabulated enthalpies (of metal halides, carbonyls and RuO₄), all four methods put the way from the gaseous precursor to the film too far uphill, by a mean 1.6 to 1.9 eV a molecule (47% to 57% of the mean size). Their spread doesn't show this error, and how it's shared among the steps is unknown.", "A random 162 steps were searched again on PET-MAD alone, about three times as hard and from another seed. In rev-vdW-DF2 its top was over 0.1 eV lower (about 14% of a typical barrier) in 24, and that much higher in 11. Only 10 of the lower ones were converged saddles that lead to the products, and those were at most 0.5 eV lower.", "As a test of the program alone, VASP made r²SCAN+rVV10 single points on the same structures for 1099 steps of smaller fragments without spin. Its barriers differed from our DFT code's by a mean 0.004 eV (0.6% of their mean size), and by at most 0.03."], "outcome": "The top is a saddle that was converged on DFT's forces, with a negative curvature along its mode. DFT relaxations from its two sides gave the structures before and after it. Those could stop at 0.05 eV/Å, so either may be a shelf and no true minimum.", "top_above_the_reactants_eV": {"rev-vdW-DF2": 0.38, "r²SCAN+rVV10": 0.39, "optB88-vdW": 0.4, "RPBE": 0.3, "range": "0.10 eV, 27% of their mean size (0.02 eV without RPBE)"}, "reaction_energy_eV": {"rev-vdW-DF2": -0.74, "r²SCAN+rVV10": -0.8, "optB88-vdW": -0.73, "RPBE": -0.9, "range": "0.17 eV, 21% of their mean size (0.07 eV without RPBE)", "signs": "agree"}, "rates": {"about": "By transition-state theory, at kT/h over the highest in free energy of the top and the two sides, with no tunnelling, diffusion or count of equivalent paths. Where two fragments meet, a constant is per site, and is to be multiplied by both coverages. The adsorbate's atoms vibrate harmonically on a rigid slab, with imaginary modes and those under 50 cm⁻¹ raised to that, which understates the entropy of what is loosely bound.", "°C": [200, 300, 400], "forward": {"rev-vdW-DF2_zero_point_change_to_the_top_eV": -0.02, "rev-vdW-DF2_prefactor_over_the_top_at_300_°C_per_s": "6.6e+12", "log10_rate_constant_per_s": {"rev-vdW-DF2": [9.0, 9.7, 10.2], "r²SCAN+rVV10": [8.8, 9.6, 10.1], "optB88-vdW": [8.8, 9.5, 10.0], "RPBE": [9.8, 10.4, 10.8], "range": [1.0, 0.9, 0.8], "range_without_RPBE": [0.2, 0.2, 0.2]}}, "backward": {"rev-vdW-DF2_zero_point_change_to_the_top_eV": -0.02, "rev-vdW-DF2_prefactor_over_the_top_at_300_°C_per_s": "4.2e+12", "log10_rate_constant_per_s": {"rev-vdW-DF2": [0.9, 3.0, 4.5], "r²SCAN+rVV10": [0.1, 2.3, 3.9], "optB88-vdW": [0.7, 2.8, 4.3], "RPBE": [0.1, 2.3, 3.9], "range": [0.8, 0.7, 0.6], "range_without_RPBE": [0.8, 0.7, 0.6]}}}, "in_rev-vdW-DF2": {"apart": {"IrO2*": "Ir to 4 Ir; O to 1 Ir (×2)", "IrO*": "Ir to 4 Ir", "O*": "O to 2 Ir"}, "along_the_path": {"before": {"eV_against_the_top_on_the_structures_mesh": -0.3, "parting_Ir1–O2_Å": 1.96, "bonded": "Ir to 4 Ir; O to 2 Ir"}, "top": {"eV_against_the_top_on_the_structures_mesh": 0.0, "parting_Ir1–O2_Å": 2.3, "bonded": "Ir to 4 Ir; O to 2 Ir"}, "after": {"eV_against_the_top_on_the_structures_mesh": -1.11, "parting_Ir1–O2_Å": 4.19, "bonded": "Ir to 4 Ir; O to 2 Ir"}}, "at_the_top": {"bonds_to_the_slab_Å": {"Ir1–Ir(s)": [2.52, 2.52, 2.61, 2.61], "O2–Ir(s)": [2.04, 2.04]}, "own_bonds_Å": {"Ir1–O2": 2.3, "Ir1–O3": 1.72}, "bader_charge_e": -0.66, "bader_charges_e": {"Ir1": 0.69, "O2": -0.74, "O3": -0.6}, "work_function_eV": {"clean": 5.81, "with_it": 6.13}, "d_band_centre_of_the_bonded_atoms_when_clean_eV": -2.02, "largest_move_of_a_slab_atom_Å": 0.17, "wavenumbers_cm-1": "218i 86 102 141 181 182 331 478 904", "structure_Å": "Ir1 0.00 0.00 1.71; O2 0.00 2.28 1.40; O3 0.00 -0.31 3.40; Ir(s) -1.40 -1.29 0.06; Ir(s) -1.43 1.53 0.15; Ir(s) 1.40 -1.29 0.06; Ir(s) 1.42 1.53 0.15"}}, "run_times": ["a search for a fragment's poses with the learned potential PET-MAD (83 atoms): 462 s on 16 vCPUs (Intel Xeon).", "a search for a step's saddles with the learned potential PET-MAD (83 atoms): 1,845 s on 16 vCPUs (Intel Xeon).", "rev-vdW-DF2 search for a saddle and its ends in our DFT code, with the learned potential PET-MAD choosing the steps (83 atoms): 914 s on 16 vCPUs (AMD EPYC).", "rev-vdW-DF2 relaxation of a slab in our DFT code (80 atoms): 58 s on 16 vCPUs (Intel Xeon).", "rev-vdW-DF2 single point on a slab in our DFT code, with a search for lower electronic states, 3 runs (80 to 83 atoms): 29 to 771 s each on 16 vCPUs (AMD EPYC, Intel Xeon).", "r²SCAN+rVV10 single point on a slab in our DFT code, with a search for lower electronic states, 2 runs (80 to 83 atoms): 193 to 330 s each on 16 vCPUs (AMD EPYC, Intel Xeon).", "optB88-vdW single point on a slab in our DFT code, with a search for lower electronic states, 2 runs (80 to 83 atoms): 49 to 59 s each on 16 vCPUs (AMD EPYC).", "RPBE single point on a slab in our DFT code, with a search for lower electronic states, 2 runs (80 to 83 atoms): 47 to 56 s each on 16 vCPUs (AMD EPYC).", "searches for saddles and their ends with a learned potential, and not DFT (83 atoms): 23 s on one shared H100.", "rev-vdW-DF2 force constants of an adsorbate by finite differences in our DFT code (83 atoms): 497 s on 16 vCPUs (AMD EPYC)."]}